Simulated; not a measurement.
{"formula": "La7RhCl12", "space_group": "R-3", "property": "electric field gradients and quadrupole couplings", "method": {"name": "r²SCAN+rVV10", "program": "dft", "known_error": "In our tests on 74 crystals, 83 quadrupole couplings of various elements lay typically 10% from the measured ones, and within 25% four times in five, though small ones can be far off."}, "notes": ["The gradients are for atoms at rest. Vzz is the tensor's principal value of largest size. A coupling is the size of eQVzz/h, for the isotope's tabulated quadrupole moment Q (Stone, IAEA, INDC(NDS)-0833, 2021). A site's number counts its element's sites in the structure's order."], "caution": "Some of these results are doubtful; see the notes after them.", "values": {"sites": {"La1": {"Vzz_1e21_V_per_m2": -4.43, "asymmetry": 0.0, "isotope": "139La", "quadrupole_coupling_size_MHz": 22.1, "highest_NQR_line_MHz": 4.73}, "La2": {"Vzz_1e21_V_per_m2": -9.36, "asymmetry": 0.38, "isotope": "139La", "quadrupole_coupling_size_MHz": 46.6, "highest_NQR_line_MHz": 9.84}, "Rh": {"Vzz_1e21_V_per_m2": 0.52, "asymmetry": 0.0}, "Cl1": {"Vzz_1e21_V_per_m2": -2.65, "asymmetry": 0.83, "Vzz_axis": "at 82° to its shortest bond (to La)", "isotope": "35Cl", "quadrupole_coupling_size_MHz": 5.23, "highest_NQR_line_MHz": 2.9}, "Cl2": {"Vzz_1e21_V_per_m2": -1.22, "asymmetry": 0.96, "Vzz_axis": "at 79° to its shortest bond (to La)", "isotope": "35Cl", "quadrupole_coupling_size_MHz": 2.41, "highest_NQR_line_MHz": 1.38}}}, "structure": {"cell": {"a": 14.844, "c": 10.549}, "sites": [["La", "3a", 0, 0, 0], ["La", "18f", 0.0325, 0.1698, 0.3479], ["Rh", "3b", 0, 0, 0.5], ["Cl", "18f", 0.021, 0.5707, 0.161], ["Cl", "18f", 0.0357, 0.166, 0.8369]], "relaxed_in": "r²SCAN+rVV10", "starting_structure": "a calculated one from the Alexandria database"}, "ground_state": {"method": "r²SCAN+rVV10", "program": "dft", "energy_above_hull_meV_per_atom": 119, "magnetic_order": "none"}, "notes_on_the_results": {"notes": ["By Löwdin's projections, Cl1's p orbital along the axis of Vzz holds 1.87 electrons, and the two across it 1.79 each on average; Cl2's p orbital along the axis of Vzz holds 1.82 electrons, and the two across it 1.80 each on average. These counts move charge from anions to cations, so they compare only between sites with like neighbours, and to about 0.03 electron. In our tests an imbalance of under 0.2 electron followed the gradient poorly.", "Where the asymmetry is near 1, Vzz's sign and axis say little.", "The remaining notes are on the crystal's structure and ground state.", "Started from a learned potential's guess instead, DFT relaxes the crystal into another form, with space group R-3 and 31.34 Å³ per atom, which is 6 meV per atom lower, and which the energy above the hull doesn't count.", "In r²SCAN+rVV10, a gap as narrow as this crystal's is often half the real one, or less."]}, "run_times": {"this_property": ["r²SCAN+rVV10 single point with electric field gradients (20 atoms, 4×4×4 k-mesh): 20 s on 16 vCPUs (Intel Xeon).", "r²SCAN+rVV10 single point (20 atoms, 4×4×4 k-mesh): 26 s on 16 vCPUs (Intel Xeon).", "Together these used 12 vCPU-minutes."]}}